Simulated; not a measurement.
{"formula": "LiBaCeS3", "space_group": "Cmcm", "property": "refractive index and optical absorption", "method": {"name": "r²SCAN+rVV10 by independent particles, moved to HSE06's gap, without excitons, local fields, phonons or spin–orbit coupling", "program": "dft", "known_error": "We have no test on magnets, and in our tests on 54 other crystals with direct gaps over 1.2 eV, it missed the refractive index measured below the gap by 3% on average."}, "notes": ["Spin–orbit coupling, which is left out, splits a partly filled f shell, and may change the gap and this spectrum markedly.", "The onsets share the error of HSE06's gap. We have no test on such magnets, and in our tests on 44 magnetic insulators of 3d metals HSE06 missed the measured gap by 0.7 eV on average.", "Coordinates of k are in the reciprocal axes of the conventional cell.", "The remaining notes are on the crystal's structure and ground state.", "r²SCAN leaves the 4f electron of trivalent Ce at the Fermi level, which can make an insulator a metal. A partly filled 4f shell has several states in r²SCAN, and a calculation can end in one that is up to 0.1 eV per atom above the lowest.", "Beside the open 4f shell of trivalent Ce, Eu or Yb, the gap in r²SCAN+rVV10 usually opens at the 4f levels, and was 4 to 8 times too narrow in our tests on five oxides.", "r²SCAN+rVV10 can choose the wrong magnetic order, or give one to a crystal that really has none."], "caution": "Some of these results are doubtful; see the notes after them.", "values": {"refractive_index_at_long_wavelengths": 2.1, "electronic_permittivity": 4.4, "refractive_index_at_589_nm": 2.16, "refractive_index_at_589_nm_by_polarisation": {"along a": 2.19, "along b": 2.13, "along c": 2.15}, "birefringence_at_long_wavelengths": 0.06, "birefringence_at_589_nm": 0.066, "abbe_number": null, "onset_of_direct_absorption_at_1_per_μm_eV": 3.06, "onset_above_band_gap_eV": 0.6, "onset_of_direct_absorption_at_10_per_μm_eV": 5.28, "direct_absorption_at_589_nm_per_μm": 0, "efficiency_of_an_ideal_solar_cell_0.5_μm_thick_by_direct_absorption_percent": 5.0}, "structure": {"cell": {"a": 4.199, "b": 13.436, "c": 10.672}, "sites": [["Li", "4c", 0, 0.4712, 0.25], ["Ba", "4c", 0, 0.7462, 0.25], ["Ce", "4a", 0, 0, 0], ["S", "4c", 0, 0.0693, 0.25], ["S", "8f", 0, 0.3663, 0.0689]], "relaxed_in": "r²SCAN+rVV10", "starting_structure": "a calculated one from the Open Quantum Materials Database"}, "ground_state": {"method": "r²SCAN+rVV10", "program": "dft", "energy_above_hull_meV_per_atom": 0, "magnetic_order": "antiferromagnetic", "kind_of_order_is_decided_in_this_method": false}, "notes_on_the_results": {"notes": ["Every transition is moved up by 2.09 eV, which makes the least direct gap 2.52 eV, as in HSE06. The band gap in HSE06 is 2.46 eV, and without phonons nothing is absorbed between the two.", "The transition across r²SCAN+rVV10's least direct gap, at the zone-boundary point k = (0, 1, 0), is weak: its Kane energy 2|p|²/m is 0.01 eV, as a mean over polarisations (0.00 along a, 0.02 along b and 0.02 along c). The first transition at that point whose mean Kane energy is 1 eV or more lies 2.62 eV higher.", "Direct absorption that is under 1 per μm, but can still matter in a thick piece, begins at the least direct gap of 2.52 eV.", "Some polarisation reaches 1 per μm at 2.95 eV, and each has done so by 3.15 eV. But they don't all reach it at once until 4.42 eV. By axis, it is first reached at 3.15 eV along a, 3.06 eV along b and 2.95 eV along c.", "Up to 10 eV, the mean ε₂, smoothed by 0.1 eV, has peaks of 0.21 at 3.7 eV, 6.6 at 6.9 eV and 8.4 at 8.6 eV.", "The mean index rises by 0.0600 from 656 to 486 nm, for an Abbe number of 19.3, which doesn't count, since the crystal absorbs at or near those wavelengths.", "Sunlight (AM1.5G) offers 6.8 mA/cm² above the band gap of 2.46 eV, of which a film 500 nm thick on a mirror, with no reflection at its front, absorbs 2.5 by direct transitions. With only the radiative loss of a perfect absorber with that gap, a film's efficiency would be 5.0%. That is as uncertain as the absorption near the edge.", "The shift exceeds the gap that it corrects, so the strength of the absorption near the edge is uncertain. Where that absorption is strong, the index is uncertain too, even at long wavelengths. In a magnet one shift for all transitions is crude, and those within an ion's own shell, which colour many such crystals, are missing. r²SCAN+rVV10 misplaces the f levels of Ce, so the transitions from or to them are unreliable.", "The remaining notes are on the crystal's structure and ground state.", "The magnetic order is undecided, since the lowest states are too close to rank with confidence.", "The gap depends on the order: in r²SCAN+rVV10 and on the same k-points, another state, with a net moment of 1.0 μB per formula unit, has a gap that is 0.06 eV narrower."]}, "run_times": {"this_property": ["HSE06 single point with band energies (12 atoms, 24 k-points, bands at 4 k-points, spin-polarised): 4.0 min on 16 vCPUs (Intel Xeon).", "r²SCAN+rVV10 single point with independent-particle optics, 2 runs (12 atoms, 144 k-points, spin-polarised): 61 s (1 k-point for the optics, 50 empty bands) and 8.5 min (90 empty bands, k·p interpolation between the k-points) on 16 vCPUs (Intel Xeon).", "Together these used 3.6 vCPU-hours."]}}